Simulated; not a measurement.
{"formula": "SrCaAg2", "space_group": "Pmma", "property": "electric field gradients and quadrupole couplings", "method": {"name": "r²SCAN", "program": "dft", "known_error": "In our tests on 74 crystals, 83 quadrupole couplings of various elements lay typically 10% from the measured ones, and within 25% four times in five, though small ones can be far off."}, "notes": ["The gradients are for atoms at rest. Vzz is the tensor's principal value of largest size. A coupling is the size of eQVzz/h, for the isotope's tabulated quadrupole moment Q (Stone, IAEA, INDC(NDS)-0833, 2021). A site's number counts its element's sites in the structure's order."], "caution": "Some of these results are doubtful; see the notes after them.", "values": {"sites": {"Sr": {"Vzz_1e21_V_per_m2": 0.28, "asymmetry": 0.36, "isotope": "87Sr", "quadrupole_coupling_size_MHz": 2.07, "highest_NQR_line_MHz": 0.342}, "Ca": {"Vzz_1e21_V_per_m2": 0.77, "asymmetry": 0.56, "Vzz_axis": "along c (towards a neighbouring Ag)", "isotope": "43Ca", "quadrupole_coupling_size_MHz": 0.758, "highest_NQR_line_MHz": 0.157}, "Ag1": {"Vzz_1e21_V_per_m2": -5.27, "asymmetry": 0.52}, "Ag2": {"Vzz_1e21_V_per_m2": 5.88, "asymmetry": 0.08}}}, "structure": {"cell": {"a": 4.698, "b": 4.27, "c": 11.67}, "sites": [["Sr", "2e", 0.25, 0, 0.1491], ["Ca", "2f", 0.25, 0.5, 0.6316], ["Ag", "2e", 0.25, 0, 0.4319], ["Ag", "2f", 0.25, 0.5, 0.9274]], "relaxed_in": "r²SCAN", "starting_structure": "a calculated one, made by putting other elements into a structure from the Materials Project or the Crystallography Open Database and relaxing it with the learned potential PET-OMat"}, "ground_state": {"method": "r²SCAN", "program": "dft", "energy_above_hull_meV_per_atom": 9, "magnetic_order": "none"}, "notes_on_the_results": {"notes": ["At Sr, Ag1 and Ag2, a coarser mesh of k-points may change the gradient by up to a quarter, or by 0.04 × 10²¹ V/m² where it is small."]}, "run_times": {"this_property": ["r²SCAN single point with electric field gradients, 2 runs (8 atoms): 12 s (792 k-points) and 22 s (1,680 k-points) on 16 vCPUs (AMD EPYC)."]}}